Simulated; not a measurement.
{"formula": "Pb(NH3)2Cl2", "space_group": "C2/m", "property": "spin–orbit splittings at the band edges", "method": {"name": "r²SCAN with spin–orbit coupling", "program": "dft", "known_error": "In our tests on 11 semiconductors with no atom heavier than tellurium, r²SCAN's split-off energies were typically 5% under the measured ones (in Carrier and Wei, arXiv:cond-mat/0403409), while its gaps are usually too narrow, and its spin splittings have had only one test against measurement (Sakano et al., arXiv:1205.3005)."}, "notes": ["The bands, and so the gap, were made self-consistent with spin–orbit coupling, with no atom moved.", "The crystal has an inversion, which with time reversal keeps every level twofold, so no band's spins are split.", "The ground state's gap with the coupling is from another run, whose band edges were sought in another way.", "Coordinates of k are in the reciprocal axes of the conventional cell.", "The remaining notes are on the crystal's structure and ground state.", "Without spin–orbit coupling, the gap in r²SCAN+rVV10 of a halide of Tl or Pb is typically about 10% too narrow.", "With spin–orbit coupling a gap in r²SCAN+rVV10 is usually too narrow, so it needn't be nearer the real one than the gap without."], "values": {"r²SCAN_gap_without_the_coupling_eV": 3.63, "r²SCAN_gap_with_the_coupling_eV": 3.19, "valence_top_at": "near k = (0.99, 0.41, 0)", "conduction_bottom_at": "zone-boundary point k = (1, 0, 0)", "valence_spin_splitting_meV": 0, "valence_spin_splitting_coefficient_α_eV_Å": 0, "conduction_spin_splitting_meV": 0, "conduction_spin_splitting_coefficient_α_eV_Å": 0}, "structure": {"cell": {"a": 13.128, "b": 4.3, "c": 5.931, "beta": 94.41}, "sites": [["Pb", "2a", 0, 0, 0], ["N", "4i", 0.1394, 0, 0.3478], ["H", "4i", 0.2101, 0, 0.288], ["H", "8j", 0.1345, 0.1886, 0.4501], ["Cl", "4i", 0.3888, 0, 0.2008]], "relaxed_in": "r²SCAN+rVV10", "starting_structure": "a calculated one from the Alexandria database"}, "ground_state": {"method": "r²SCAN+rVV10", "program": "dft", "energy_above_hull_meV_per_atom": 9, "magnetic_order": "none"}, "notes_on_the_results": {"notes": ["Without the coupling, the conduction edge at the zone-boundary point k = (1, 0, 0) has three levels within 1.68 eV. With it, the second pair of levels there lies 1.57 eV higher than the first, and the third 2.32 eV higher. The closest fit to one threefold level has a split-off energy of 1.36 eV. That doesn't count as a value, since levels so far apart may be unrelated, and fit by chance.", "Without the coupling, the valence edge isn't a threefold level that lies clear of the other bands, so it gets no split-off energy.", "The remaining notes are on the crystal's structure and ground state.", "The crystal's relaxation began in space group P-1 with 11 atoms in the primitive cell, and ended within 0.03 Å of the higher symmetry of space group C2/m.", "The crystal lies 9 meV per atom above another structure of this formula, one built by analogy with a form of MgN₂H₆Cl₂, in space group Imma."]}, "run_times": {"this_property": ["r²SCAN single point (11 atoms, 60 k-points): 5 s on 4 vCPUs (AMD EPYC).", "r²SCAN single point (11 atoms, 270 k-points): 9 s on 16 vCPUs (Intel Xeon).", "r²SCAN single point with band energies, 2 runs (11 atoms, 60 k-points): 8 s (bands at 196 k-points) and 9 s (bands at 98 k-points) on 16 vCPUs (Intel Xeon).", "r²SCAN single point with band energies (11 atoms, 60 k-points, bands at 30 k-points): 13 s on 4 vCPUs (Intel Xeon).", "r²SCAN+SOC single point with band energies (11 atoms, 60 k-points, with a search for the band edges over many further k-points): 5 s on 16 vCPUs (AMD EPYC).", "Together these used 9.5 vCPU-minutes."]}}